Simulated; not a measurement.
{"formula": "KVO(AsO4)", "space_group": "Pna2_1", "property": "magnetic ordering temperature, exchange couplings and magnons", "method": {"name": "r²SCAN+U (U = 1 eV on V) fit to collinear orders' energies, with a classical Monte Carlo", "program": "The DFT code and UppASD 6.0.2", "known_error": "On oxides and fluorides with a U it was mostly too low, and came within a quarter of the measured ordering temperature for 7 of 9 in our first test but only 1 of 11 in a second, where it gave 0.1 to 2 times the measured one, and it was far too high for a ferromagnetic iodide."}, "notes": ["These values belong to the calculated collinear order, which may well not be the real one, and another order would have others.", "The couplings are from the energies of collinear orders, with the relaxed crystal held. 22 runs were made, in cells of up to 128 atoms. The k-meshes have 8 to 12 points.", "The Curie–Weiss temperature is much rougher than an ordering temperature, and can have the wrong sign where couplings compete.", "A coupling's neighbours are the number of such pairs that an atom of its first site has, on average.", "With the same couplings, quantum spins S would have mean-field and Curie–Weiss temperatures (S + 1)/S times as large as these classical ones.", "With a U the couplings and magnons may still be too strong. Classical spins order too low, which can hide that in the temperature.", "An element's sites are numbered as they come in the structure.", "The remaining notes are on the crystal's structure and ground state.", "r²SCAN+U can choose the wrong magnetic order, or give one to a crystal that really has none.", "A U can give moments to a compound with one d electron that really has none, as it does the metal SrVO₃, and VO₂, whose ions really pair."], "caution": "Some of these results are doubtful; see the notes after them.", "structure": {"cell": {"a": 13.059, "b": 6.542, "c": 10.69}, "sites": [["K", "4a", 0.1058, 0.2054, 0], ["K", "4a", 0.1248, 0.774, 0.2558], ["V", "4a", 0.1249, 0.4975, 0.5678], ["V", "4a", 0.2484, 0.7727, 0.8165], ["As", "4a", 0.0017, 0.3242, 0.3065], ["As", "4a", 0.1817, 0.0003, 0.5523], ["O", "4a", 0.0059, 0.5273, 0.677], ["O", "4a", 0.0155, 0.4858, 0.4269], ["O", "4a", 0.0995, 0.8346, 0.8202], ["O", "4a", 0.1059, 0.2007, 0.5874], ["O", "4a", 0.1066, 0.7987, 0.5183], ["O", "4a", 0.107, 0.1757, 0.2874], ["O", "4a", 0.2139, 0.5505, 0.6752], ["O", "4a", 0.2217, 0.4447, 0.4276], ["O", "4a", 0.2358, 0.4514, 0.1709], ["O", "4a", 0.2368, 0.5361, 0.93]], "relaxed_in": "r²SCAN+U (U = 1 eV on V)", "starting_structure": "a measured one from the Crystallography Open Database"}, "values": {"curie_temperature_K": null, "mean_field_temperature_K": 57, "curie_weiss_temperature_K": 57, "model_keeps_the_order": null, "magnon_bandwidth_meV": null, "mean_spins_with_what_they_induce_μB": {"V1": 1.0, "V2": 1.0}, "chief_couplings": [{"pair": "V1–V2", "distance_Å": 3.48, "neighbours": 1, "J_meV": 13.8}, {"pair": "V1–V2", "distance_Å": 3.59, "neighbours": 1, "J_meV": 0.7}, {"pair": "V1–V2", "distance_Å": 5.67, "neighbours": 1, "J_meV": 0.34}, {"pair": "V1–V2", "distance_Å": 5.79, "neighbours": 1, "J_meV": -0.34}, {"pair": "V1–V2", "distance_Å": 5.84, "neighbours": 1, "J_meV": 0.21}, {"pair": "V1–V2", "distance_Å": 5.97, "neighbours": 1, "J_meV": -0.17}, {"pair": "V1–V1", "distance_Å": 6.26, "neighbours": 2, "J_meV": 0.07}, {"pair": "V1–V1", "distance_Å": 6.54, "neighbours": 2, "J_meV": 0.1}, {"pair": "V1–V1", "distance_Å": 7.07, "neighbours": 2, "J_meV": 0.13}, {"pair": "V2–V2", "distance_Å": 6.27, "neighbours": 2, "J_meV": -0.05}, {"pair": "V2–V2", "distance_Å": 6.27, "neighbours": 2, "J_meV": 0.03}, {"pair": "V2–V2", "distance_Å": 6.54, "neighbours": 2, "J_meV": 0.07}]}, "ground_state": {"method": "r²SCAN+U", "program": "dft", "energy_above_hull_meV_per_atom": 0, "magnetic_order": "ferromagnetic", "kind_of_order_is_decided_in_this_method": false}, "notes_on_the_results": {"notes": ["They are fitted to E = −Σ J e·e over pairs of unit vectors, so a positive J favours parallel spins. There are 16 couplings, out to 7.3 Å, which take in those of longer bonds. Of the couplings, 4 are too small to tell from none, and taken as none. The fit misses the energies by 0.02 meV per spin, where those energies span 15 meV per spin.", "All of one atom's couplings add up to: V1 +15.1, V2 +14.6 meV.", "Cooled in UppASD, the model ends in a spiral with a period of about 65 Å, 0.01 meV per spin below this order. That gain is 0.2% of the cooled state's energy. In that state the V1–V2 pairs at 5.79 Å that are parallel in this order have a mean cosine of +0.01, and the V1–V2 pairs at 5.84 Å that are parallel in this order have a mean cosine of +0.32. The gain is under twice what the fit misses its own energies by, so it doesn't show which state is really lower.", "In a classical Monte Carlo (UppASD) the cooled state orders at 3.3 K, against 57 K in mean field. Since that state isn't the collinear order that was calculated, only the mean-field figure, which is nearly the same for both, is given as a value. Many other orders have almost the same energy, and the order in which the simulated sample began may only be frozen in, so the Monte Carlo's figure is an upper bound.", "The remaining notes are on the crystal's structure and ground state.", "The magnetic order is undecided, since the lowest states are too close to rank with confidence.", "The gap depends on the order: in r²SCAN+U and on the same k-points, another state, with opposed spins and no net moment, has a gap that is 0.08 eV wider."]}, "run_times": {"this_property": ["r²SCAN+U single point, 22 runs (spin-polarised): from 28 s (64 atoms, 12 k-points) to 4.3 min (128 atoms, 8 k-points) on 16 vCPUs, summing to 36 min.", "UppASD, classical Heisenberg Monte Carlo temperature scan with the model's ground state (8 spins and 48 couplings per cell, supercells of some thousands of spins): 32 s on 16 vCPUs (AMD EPYC).", "Together these used 9.7 vCPU-hours."]}}